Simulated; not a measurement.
{"formula": "Ca2RuGa", "space_group": "R3m", "property": "orbital make-up of the electronic states", "method": {"name": "r²SCAN+rVV10, with Löwdin's projections of the states", "program": "our DFT code", "known_error": "In our tests on 61 crystals, our DFT code and VASP agreed within 0.05 eV on a centre and 1 point on a share nine times in ten, but another choice of orbitals often changes a share by 10 to 60% of itself, and typically moves a centre by 0.1 eV, or by 0.3 for an early metal's d and 0.7 for a metal's p."}, "notes": ["Our DFT code projects the states on free atoms' orbitals, made orthogonal by Löwdin's method, and our own script averages over energy, so counts and shares are approximate."], "caution": "Some of these results are doubtful; see the notes after them.", "values": {"filled_shells": null, "shares_at_the_fermi_level_percent": null}, "structure": {"cell": {"a": 4.213, "c": 21.634}, "sites": [["Ca", "3a", 0, 0, 0], ["Ca", "3a", 0, 0, 0.176], ["Ru", "3a", 0, 0, 0.4207], ["Ga", "3a", 0, 0, 0.7549]], "relaxed_in": "r²SCAN+rVV10", "starting_structure": "a calculated one from the Alexandria database"}, "ground_state": {"method": "r²SCAN+rVV10", "program": "our DFT code", "energy_above_hull_meV_per_atom": 93, "magnetic_order": "ferromagnetic", "kind_of_order_is_decided_in_this_method": false}, "notes_on_the_results": {"notes": ["A run for this analysis departs from the ground state's: a moment differs by 0.39 μB. So one of the two isn't converged, or they are in different states. For that reason its figures, which follow, don't count as the crystal's values. Filled states per atom, of the shells that this analysis covers, with their centre, and in brackets their mean energies around the 10% and the 90% mark: Ru 4d, 7.9 electrons at −1.71 eV (−3.18 to −0.84); Ga 4s, 1.4 electrons at −6.77 eV (−7.58 to −4.08); Ga 4p, 2.5 electrons at −2.58 eV (−3.35 to −1.01). Energies are from the Fermi level, and states are counted down to −12 eV, or −17 for Ga 4s and Ga 4p. A shell may have gaps between its marks, and a little weight in a distant band can pull either one far out.", "A run for this analysis departs from the ground state's: a moment differs by 0.39 μB. So one of the two isn't converged, or they are in different states. For that reason its figures, which follow, don't count as the crystal's values. States at the Fermi level, per eV and per atom of each element: Ca 3d 0.375, Ru 4d 0.860, Ga 4s 0.083 and Ga 4p 0.354. So the states there are 28% Ca 3d, 32% Ru 4d, 3% Ga 4s, 13% Ga 4p and 23% in other orbitals. The d shell of Ca is wide enough to take in part of its neighbours' states, so its share can be too high. All the states, of both spins, per eV and atom: 0.669 at the Fermi level. Below it they average 0.654 over 0.3 eV and 1.033 over 1.5 eV, and above it 0.671 and 0.796. Within 1.5 eV of the Fermi level, and averaged over about 0.1 eV, that density is highest (3.04) at −1.30 eV, and stays above half of that from −1.53 to −1.18 eV, which reaches beyond those 1.5 eV. It is lowest (0.32) at −0.55 eV.", "The remaining notes are on the crystal's structure and ground state.", "The magnetic order is undecided, since a rougher run with opposed spins, which are slight within the atomic spheres, ended near or below parallel spins and wasn't followed up. DFT often gives a metal weak moments that the real one lacks, so this one's may not be real."]}, "run_times": {"this_property": ["Our DFT code, r²SCAN+rVV10 single point with density of states, 8 runs (4 atoms, 18×18×18 k-mesh for the density of states, spin-polarised): from 54 s (10×10×10 k-mesh) to 3.1 min (15×15×15 k-mesh) on 16 vCPUs (AMD EPYC), summing to 13 min.", "Of these, the runs added for the analysis of the shells (methods run: r²SCAN+rVV10) used 1.9 vCPU-hours.", "Of these, the runs added for the analysis of the Fermi level (methods run: r²SCAN+rVV10) used 1.7 vCPU-hours.", "A calculation may also rest on runs that weren't added for it."]}}